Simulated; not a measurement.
{"formula": "La2Co3PtAs4", "space_group": "P-4m2", "property": "plasma frequency and Fermi velocity", "method": {"name": "r²SCAN", "program": "The DFT code and BoltzTraP2 26.3.1", "known_error": "In our tests on 28 metals, its plasma frequencies missed the measured ones by 13% in the median and were mostly too high, most of all in the magnets Fe and FeSn, at 1.7 and 2.6 times the measured."}, "notes": ["BoltzTraP2 interpolated the bands from 1066 irreducible k-points. The sums over the Fermi surface are at 300 K, without spin–orbit coupling. The plasma frequency is Drude's, unscreened. All electrons are taken to have one mean free path λ, which isn't calculated. Correlations that make electrons heavier are left out.", "These are the figures of the magnetic order that is given, and can change much with that order.", "The remaining notes are on the crystal's structure and ground state.", "r²SCAN puts the magnetic metals Cr, Fe and Co too low in energy beside many of their compounds, so one that has been made can seem unstable, most of all where that element is among its competing phases.", "r²SCAN can give a metal moments that are too large, or that the real one lacks, and can choose the wrong order."], "values": {"plasma_frequency_eV": 2.75, "rms_fermi_velocity_1e5_m_per_s": 3.82, "resistivity_times_mean_free_path_1e-16_ohm_m2": 27.8, "lowest_plasma_frequency_eV": 2.3, "highest_plasma_frequency_eV": 2.95, "resistivity_times_mean_free_path_along_best_axis_1e-16_ohm_m2": 24.2, "resistivity_times_mean_free_path_along_worst_axis_1e-16_ohm_m2": 39.3}, "structure": {"cell": {"a": 4.257, "c": 9.613}, "sites": [["La", "2g", 0, 0.5, 0.2577], ["Co", "1a", 0, 0, 0], ["Co", "2g", 0, 0.5, 0.6063], ["Pt", "1b", 0.5, 0.5, 0], ["As", "1c", 0.5, 0.5, 0.5], ["As", "1d", 0, 0, 0.5], ["As", "2g", 0, 0.5, 0.8533]], "relaxed_in": "r²SCAN", "starting_structure": "a calculated one from the Alexandria database"}, "ground_state": {"method": "r²SCAN", "program": "dft", "energy_above_hull_meV_per_atom": 72, "magnetic_order": "antiferromagnetic"}, "notes_on_the_results": {"notes": ["The plasma frequency is 2.95 eV in the ab plane and 2.30 along c, with a root mean square of 2.75. On their own k-mesh, these sums have 0.34 states per eV and atom at the Fermi level.", "The resistivity times λ is 24.2 × 10⁻¹⁶ Ω m² in the ab plane and 39.3 along c, with a harmonic mean of 27.8."]}, "run_times": {"this_property": ["r²SCAN single point with band energies, 12 runs (20 atoms, 256 k-points, spin-polarised): from 66 s (bands at 30 k-points) to 4.8 min (bands at 320 k-points) on 16 vCPUs (AMD EPYC), summing to 41 min.", "BoltzTraP2, band interpolation and Boltzmann transport, 5 runs (20 atoms, 14 bands): from 3 s (30 irreducible k-points) to 11 s (1,066 irreducible k-points) on 4 vCPUs (AMD EPYC), summing to 24 s.", "Together these used 11 vCPU-hours."]}}